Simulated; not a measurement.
{"formula": "YNi2GeP", "space_group": "I4mm", "property": "orbital make-up of the electronic states", "method": {"name": "r²SCAN, with Löwdin's projections of the states", "program": "our DFT code", "known_error": "In our tests on 61 crystals, our DFT code and VASP agreed within 0.05 eV on a centre and 1 point on a share nine times in ten, but another choice of orbitals often changes a share by 10 to 60% of itself, and typically moves a centre by 0.1 eV, or by 0.3 for an early metal's d and 0.7 for a metal's p."}, "notes": ["Our DFT code projects the states on free atoms' orbitals, made orthogonal by Löwdin's method, and our own script averages over energy, so counts and shares are approximate.", "A shell's centre is the mean energy of the middle 80% of its filled states, over all its element's atoms, and its marks are the means around their 10% and 90% points. Its count includes its share of the bonds, so a formally empty shell has one too.", "Energies are from the Fermi level, and states are counted down to −12 eV, or −17 for Y 4d, Ge 4s, Ge 4p and P 3p. A shell may have gaps between its marks, so its centre is a mean and needn't be a level. Weight in a distant band can pull a mark far out, and the centre too.", "Densities of states are of both spins, and are converged to about 5%, except beside narrow peaks and in dips. Those at the Fermi level are averaged over about 0.1 eV, so beside a steep edge they take in its tail.", "The rest of the states lies in shells that aren't named, such as most elements' outer s, or in no orbital, as between the atoms. Most metals' empty p shells aren't projected on, so their neighbours' counts and shares take in part of that weight.", "The d shell of Y is wide enough to take in part of the neighbours' states, so its weight in the filled states and at the Fermi level can be too high."], "values": {"filled_shells": {"Y 4d": {"electrons_per_atom": 2.2, "centre_eV": -3.19, "lower_mark_eV": null, "upper_mark_eV": -0.4}, "Ni 3d": {"electrons_per_atom": 8.9, "centre_eV": -2.26, "lower_mark_eV": -4.0, "upper_mark_eV": -0.8}, "Ge 4s": {"electrons_per_atom": 1.4, "centre_eV": -9.55, "lower_mark_eV": -12.1, "upper_mark_eV": -4.9}, "Ge 4p": {"electrons_per_atom": 3.1, "centre_eV": -3.94, "lower_mark_eV": -7.1, "upper_mark_eV": -1.3}, "P 3p": {"electrons_per_atom": 3.8, "centre_eV": -4.94, "lower_mark_eV": -7.1, "upper_mark_eV": -1.9}}, "states_at_the_fermi_level_per_eV_per_atom": 0.42, "mean_states_per_eV_per_atom_in_ranges_from_the_fermi_level": {"−1.5 to 0 eV": 0.69, "−0.3 to 0 eV": 0.5, "0 to 0.3 eV": 0.38, "0 to 1.5 eV": 0.27}, "shares_at_the_fermi_level_percent": {"Ni 3d": 48, "Y 4d": 20, "Ge 4p": 14, "P 3p": 8, "Ge 4s": 2, "the rest": 8}, "states_at_the_fermi_level_per_eV_per_atom_of_its_element": {"Y 4d": 0.43, "Ni 3d": 0.5, "Ge 4s": 0.033, "Ge 4p": 0.29, "P 3p": 0.17}}, "structure": {"cell": {"a": 3.931, "c": 9.623}, "sites": [["Y", "2a", 0, 0, 0], ["Ni", "4b", 0, 0.5, 0.2409], ["Ge", "2a", 0, 0, 0.3738], ["P", "2a", 0, 0, 0.6272]], "relaxed_in": "r²SCAN", "starting_structure": "a calculated one from the Open Quantum Materials Database"}, "ground_state": {"method": "r²SCAN", "program": "our DFT code", "energy_above_hull_meV_per_atom": 4, "magnetic_order": "none"}, "notes_on_the_results": {"notes": ["Part of Y 4d lies far down, among the s bands, which pull its lower mark down to −9.4 eV, so that isn't given as a value.", "Within 1.5 eV of the Fermi level the density of states, per eV and atom and averaged over about 0.1 eV, is highest (1.23) at −0.55 eV. It stays above half of that from −0.83 to −0.28 eV. Within 1.5 eV of the Fermi level it is lowest (0.17) at +1.05 eV."]}, "run_times": {"this_property": ["Our DFT code, r²SCAN single point with density of states (5 atoms, 10×10×10 k-mesh, 18×18×18 k-mesh for the density of states): 50 s on 4 vCPUs (AMD EPYC)."]}}